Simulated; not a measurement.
{"formula": "ZnGa2S4", "space_group": "P-42m", "property": "point defect", "of": {"defect": "Si on Ga's site"}, "method": {"name": "HSE06 supercell at one k-point, with the atoms held where r²SCAN left them after a search in PBEsol, and corrected for its size", "program": "VASP 6.6.1, with our DFT code for the band gap and the permittivities, and pydefect 0.10.1 for the correction"}, "notes": ["Charges from +1 to −1 were calculated, in a supercell of 56 atoms whose images lie 10.8 Å apart. There, at one mean-value k-point, away from Γ, VASP relaxed ten defect structures with PBEsol, and then, with r²SCAN, the best at each charge that the defect held. A relaxation stops, often at its first step in the second functional, once it is predicted to gain under 4 meV more in the first or 8 meV in the second, and that gain is counted. One that runs out of steps may have up to 50 meV left. The size correction (after Kumagai and Oba) uses a static permittivity of 8.5 to 9.1 by axis.", "Only the nearest neighbours are listed, so longer bonds may be left out.", "The remaining notes are on the crystal's structure and ground state.", "A real form can lie above another if it is made at high pressure or temperature. DFT can also misrank two forms, as r²SCAN puts rutile above anatase, and hcp Co above bcc.", "The gap in r²SCAN is typically 20 to 30% too narrow, by our tests."], "caution": "Some of these results are doubtful; see the notes after them.", "structure": {"cell": {"a": 5.191, "c": 5.387}, "sites": [["Zn", "1a", 0, 0, 0], ["Ga", "2f", 0.5, 0, 0.5], ["S", "4n", 0.2621, 0.2621, 0.2453]], "relaxed_in": "r²SCAN", "starting_structure": "a calculated one from the Materials Project"}, "values": {"host_band_gap_eV": 3.17, "stable_charges": [1, 0], "further_charges_may_be_stable": true, "transition_levels": [{"charges": "+1/0", "above_valence_band_eV": 3.13, "below_conduction_band_eV": 0.04, "kind": "shallow donor"}]}, "ground_state": {"method": "r²SCAN", "program": "our DFT code", "energy_above_hull_meV_per_atom": 9, "magnetic_order": "none"}, "notes_on_the_results": {"notes": ["VASP then ran HSE06 on four of the defect's structures and on the perfect cell, with the atoms held. Those are the states that were stable in r²SCAN or might become so, and the hybrid hasn't tested any other charge. The valence-band top is the perfect cell's highest level, moved by r²SCAN's step from its k-point to the true top, and the gap of 3.2 eV is HSE06's by our DFT code.", "As the Fermi level rises through the gap, the defect's charge goes from +1 to 0. (+1/0) is shallow: no deeper state of its electron was found, and a hydrogen-like model with a calculated band mass of 0.24 free-electron masses binds it by roughly 0.042 eV. No negative state was found to be stable in the gap (but no starting structure put a second electron into the first one's distortion).", "Counting from the valence-band top, the study from r²SCAN's energies, in the same gap, has (+1/0) at 2.92 eV. That study's energy at a charge of 0 isn't plain r²SCAN's, whose self-interaction tends to spread a carrier. The trapped electron's energy is taken from its orbital, as calculated in the same structure without that carrier. Not all of that study's levels are settled.", "At a charge of +1, it has 4 S at 2.15 Å, where Ga had 4 S at 2.29 Å.", "These further numbers aren't settled. Another state at a charge of 0 isn't counted, since a carrier has a wide orbital, which in so small a cell gains too much by exchange with itself. If it is counted, then by HSE06's own states, at +1, 0 and −1, (+1/0) lies 0.05 eV inside the conduction band. The energy of so spread an electron depends on the cell. At its one k-point, the perfect crystal's lowest empty level lies 0.63 eV above the conduction-band bottom, and the electron gains up to 0.11 eV by exchange with itself.", "A shallow level's depth isn't the hybrid's own, since the model takes its mass and permittivity from the study in r²SCAN. HSE06 often makes so wide a gap too narrow, by a few tenths of an eV or, in the widest, by over 2 eV, so levels may lie further from one edge or both than is given, and one just inside the true gap may be missed.", "The remaining notes are on the crystal's structure and ground state.", "The crystal lies 9 meV per atom above another structure of this formula, one from the Materials Project in space group I-4."], "on_the_method": {"known_error": "Twenty donors' levels were 0.13 eV from measured ones on average, but the eight deeper than 0.1 eV were 0.3 off and the worst 1.2."}}, "run_times": {"this_property": ["Our DFT code, r²SCAN single point (7 atoms, 54 k-points): 8 s on 4 vCPUs (Intel Xeon).", "Our DFT code, HSE06 single point with band energies, 2 runs (7 atoms, 54 k-points): 19 s (bands at 1 k-point) and 43 s (bands at 4 k-points) on 16 vCPUs (Intel Xeon).", "Our DFT code, r²SCAN single point with band energies (7 atoms, 128 k-points, bands at 4 k-points): 9 s on 4 vCPUs (Intel Xeon).", "Our DFT code, r²SCAN DFPT Γ-point phonons, permittivity and Born charges with their ground state (7 atoms, 96 k-points, further k-points of its own for the field's response): 44 s on 4 vCPUs (AMD EPYC 9R45).", "pydefect, finite-size charge corrections, 17 runs: 2 to 3 s each on 4 vCPUs, summing to 43 s.", "Its runs, timed or not, include those on the perfect crystal, and the semilocal search for the defect's structures."]}}